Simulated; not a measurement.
{"formula": "Zn2P2S6", "space_group": "C2/m", "property": "surface energy and band edges", "of": {"face": "(1 1 0)", "termination": "S, with Zn at 0.40 Å, S at 0.81 Å, S at 1.65 Å and P at 1.78 Å beneath it as cut"}, "method": {"name": "r²SCAN+rVV10 on a slab, with HSE06 for the band edges that are marked so", "program": "dft", "known_error": "In our tests on ten faces, ionisation energies were on average 0.4 eV off in HSE06 and 0.8 in r²SCAN, and up to 1.1 and 1.7 too low (MgO), and seven faces' affinities 0.3 and 0.4 eV off on average, and up to 0.9 and 1.2; the surface energy is untested."}, "notes": ["Layers, chains or molecules can stay where the learned potential left them, with forces under the limit, so the outer atoms' moves are unsure.", "The cut breaks 10.1 Zn–S (2.55 Å) bonds per nm², for the two new faces together.", "The slab is bare and stoichiometric. A learned potential (PET-OMat) chose its cut and starting positions, from which r²SCAN+rVV10 relaxed it, with its middle held. A reconstruction may have been missed.", "The remaining notes are on the crystal's structure and ground state.", "The gap in r²SCAN+rVV10 is typically 20 to 30% too narrow, by our tests."], "values": {"surface_energy_J_per_m2": 0.35, "ionisation_energy_eV": 6.1, "electron_affinity_eV": 3.6, "ionisation_energy_hse06_eV": 6.52, "electron_affinity_hse06_eV": 3.34, "gap_at_face_eV": 2.51, "tensile_surface_stress_averaged_over_directions_N_per_m": 0.2, "outer_atoms_move_out_from_slab_middle_A": {"S": 0.01}}, "structure": {"cell": {"a": 5.946, "b": 10.297, "c": 6.758, "beta": 106.93}, "sites": [["Zn", "4g", 0, 0.1674, 0], ["P", "4i", 0.4434, 0, 0.8303], ["S", "4i", 0.2505, 0, 0.2462], ["S", "8j", 0.2474, 0.3345, 0.2474]], "relaxed_in": "r²SCAN+rVV10", "starting_structure": "a calculated one from the Materials Project", "slab": {"atoms": 50, "thickness_A": 24.9, "surface_cell": {"a": 5.95, "b": 6.76, "gamma": 98.4}}}, "ground_state": {"method": "r²SCAN+rVV10", "program": "dft", "energy_above_hull_meV_per_atom": 0, "magnetic_order": "none"}, "run_times": {"this_property": ["The learned potential PET-OMat, first guess at the structure, which DFT may not use (10 atoms): 9 s on 4 vCPUs (Intel Xeon).", "The learned potential PET-OMat, screening and relaxations of candidate slabs, 3 runs (at most 128 atoms): from 50 s (1 face) to 5.5 min (14 faces) on 16 vCPUs (AMD EPYC), summing to 8.4 min.", "r²SCAN+rVV10 relaxation in a fixed cell, 2 runs (9 k-points, cell with vacuum): 17 s (20 atoms, 4 steps) and 17 s (30 atoms, 2 steps) on 4 vCPUs (Intel Xeon 6975P-C).", "r²SCAN+rVV10 single point, 2 runs: 7 s (10 atoms, 4×4×4 k-mesh) and 15 s (20 atoms, 16 k-points, cell with vacuum) on 4 vCPUs (Intel Xeon 6975P-C).", "r²SCAN+rVV10 single point, 2 runs (cell with vacuum): 3 s (20 atoms, 9 k-points) and 7 s (30 atoms, 16 k-points) on 16 vCPUs (AMD EPYC).", "r²SCAN+rVV10 single point with band energies, 3 runs (cell with vacuum): from 22 s (30 atoms, 16 k-points, bands at 24 k-points) to 83 s (50 atoms, 12 k-points, bands at 29 k-points) on 16 vCPUs (Intel Xeon), summing to 2.9 min.", "HSE06 single point with band energies (10 atoms, 48 k-points, bands at 6 k-points): 11 s on 16 vCPUs (AMD EPYC).", "r²SCAN+rVV10 single point with band energies, 2 runs (10 atoms, bands at 1 k-point): 5 s (48 k-points) and 9 s (36 k-points) on 4 vCPUs (Intel Xeon).", "HSE06 single point (20 atoms, 9 k-points, cell with vacuum): 63 s on 16 vCPUs (AMD EPYC).", "r²SCAN+rVV10 relaxation in a fixed cell, 4 runs (9 k-points, cell with vacuum): from 16 s (40 atoms, 4 steps) to 53 s (30 atoms, 8 steps) on 16 vCPUs (Intel Xeon), summing to 2.0 min.", "r²SCAN+rVV10 single point, 5 runs (cell with vacuum): from 12 s (30 atoms, 6 k-points) to 20 s (50 atoms, 12 k-points) on 16 vCPUs (Intel Xeon), summing to 81 s.", "r²SCAN+rVV10 single point, 3 runs: from 9 s (10 atoms, 60 k-points) to 29 s (30 atoms, 6 k-points, cell with vacuum) on 4 vCPUs (Intel Xeon), summing to 48 s.", "HSE06 single point, 2 runs (30 atoms, 6 k-points, cell with vacuum): 32 to 48 s each on 16 vCPUs (Intel Xeon).", "Together these used 4.8 vCPU-hours.", "These runs were for 3 cuts of its faces together."]}}